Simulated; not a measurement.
{"formula": "SrBi2Ta2O9", "space_group": "Cmc2_1", "property": "surface energy and band edges", "of": {"face": "(1 1 0)", "termination": "BiO, with O at 0.11 Å beneath it as cut"}, "method": {"name": "r²SCAN on a slab, with HSE06 for the band edges that are marked so", "program": "dft", "known_error": "In our tests on ten faces, ionisation energies were on average 0.4 eV off in HSE06 and 0.8 in r²SCAN, and up to 1.1 and 1.7 too low (MgO), and seven faces' affinities 0.3 and 0.4 eV off on average, and up to 0.9 and 1.2; the surface energy is untested."}, "notes": ["The band edges are the crystal's own, and leave out the face's states in the gap.", "The slab is bare and stoichiometric. A learned potential (PET-OMat) chose its cut and starting positions, from which r²SCAN relaxed it, with its middle held. A reconstruction may have been missed.", "The values leave out spin–orbit coupling."], "caution": "Some of these results are doubtful; see the notes after them.", "structure": {"cell": {"a": 25.135, "b": 5.552, "c": 5.558}, "sites": [["Sr", "4a", 0, 0.2479, 0], ["Bi", "8b", 0.1999, 0.2819, 0.0868], ["Ta", "8b", 0.0833, 0.2521, 0.497], ["O", "4a", 0, 0.2068, 0.4828], ["O", "8b", 0.0675, 0.491, 0.7453], ["O", "8b", 0.0836, 0.0133, 0.2252], ["O", "8b", 0.1567, 0.3169, 0.4772], ["O", "8b", 0.2502, 0.0203, 0.2955]], "relaxed_in": "r²SCAN", "starting_structure": "a measured one from the Crystallography Open Database", "slab": {"atoms": 84, "thickness_A": 16.3, "surface_cell": {"a": 5.56, "b": 12.87, "gamma": 90.0}}}, "values": {"surface_energy_J_per_m2": 1.15, "ionisation_energy_eV": 6.82, "electron_affinity_eV": 3.87, "ionisation_energy_hse06_eV": 7.4, "electron_affinity_hse06_eV": 3.62, "gap_at_face_eV": 2.22, "filled_surface_states_above_valence_top_eV": 0.72, "tensile_surface_stress_averaged_over_directions_N_per_m": -0.7, "outer_atoms_move_out_from_slab_middle_A": {"Bi": -0.24, "O": -0.12}}, "measured": ["Measured on SrBi2Ta2O9 (Cmc21): electron affinity 3.4 eV (film, XPS)."], "ground_state": {"method": "r²SCAN", "program": "dft", "energy_above_hull_meV_per_atom": 0, "magnetic_order": "none"}, "notes_on_the_results": {"notes": ["Relaxing moves O atoms by up to 1.7 Å, so the values are of a face that has rearranged, and may no longer end as it was cut.", "The surface stress isn't converged with thickness: a thinner slab gives -0.4 N/m.", "The cut breaks 8.4 Sr–O (2.53 to 2.98 Å), 5.6 Bi–O (2.25 to 2.65 Å) and 5.6 Ta–O (1.94 to 2.01 Å) bonds per nm², for the two new faces together.", "Another cut of this face gives 1.15 J/m².", "The remaining notes are on the crystal's structure and ground state.", "Without spin–orbit coupling, a wide gap in r²SCAN of an oxide of Bi is typically within about 10% of the measured edge of absorption."]}, "run_times": {"this_property": ["The learned potential PET-OMat, first guess at the structure, which DFT may not use (28 atoms): 12 s on 4 vCPUs (AMD EPYC).", "The learned potential PET-OMat, screening and relaxations of candidate slabs, 5 runs: from 1.7 min (at most 128 atoms, 1 face) to 11 min (at most 128 atoms, 13 faces) on 16 vCPUs (AMD EPYC), summing to 24 min.", "r²SCAN relaxation in a fixed cell, 6 runs (cell with vacuum): from 48 s (28 atoms, 9 k-points, 8 steps) to 16 min (84 atoms, 6 k-points, 13 steps) on 16 vCPUs, summing to 48 min.", "r²SCAN single point, 7 runs (cell with vacuum): from 34 s (56 atoms, 16 k-points) to 9.6 min (140 atoms, 6 k-points) on 16 vCPUs, summing to 23 min.", "r²SCAN single point, 8 runs: from 40 s (28 atoms, 40 k-points) to 1.9 min (56 atoms, 3 k-points, cell with vacuum) on 4 vCPUs (Intel Xeon), summing to 8.8 min.", "r²SCAN single point with band energies, 3 runs (cell with vacuum): from 3.5 min (56 atoms, 16 k-points, bands at 28 k-points) to 10 min (84 atoms, 8 k-points, bands at 18 k-points) on 16 vCPUs, summing to 19 min.", "r²SCAN single point with band energies (28 atoms, 36 k-points, bands at 1 k-point): 37 s on 4 vCPUs (Intel Xeon).", "HSE06 single point, 4 runs: from 96 s (28 atoms, 36 k-points) to 47 min (56 atoms, 3 k-points, cell with vacuum) on 16 vCPUs, summing to 67 min.", "Together these used 49 vCPU-hours.", "These runs were for 5 cuts of its faces together."]}}